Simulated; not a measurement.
{"fragment": "Al(CH3CH(CH2)CH3)3", "formula": "AlC12H27", "covered_by": "Me-amd*, 3 in the cell, or 1.9 a nm²", "abbreviations": {"CH3CH(CH2)CH3": "isobutyl, C4H9", "Me-amd": "N,N'-dimethylacetamidinate, C4H9N2"}, "face": "RuAl(100)", "about": "Part of a network of reactions for the thermal atomic layer deposition of RuAl on itself. The slab was cut from the crystal at rev-vdW-DF2's lattice (a = 2.993 Å), and is 8.8 Å thick, with its lowest 57% of atoms held and Al outermost. In rev-vdW-DF2 it had the lowest surface energy of 8 endings of 5 low-index faces that aren't polar, each in its smallest cell, at chemical potentials midway between those of the film's equilibria with its two neighbouring solids. In rev-vdW-DF2's tests of this slab with Cl, CO and an adatom, a finer k-mesh than the energies' moved an energy of adsorption by up to 0.02 eV (0.9%), a wider cell (where the site was the same) by 0.02 eV (0.9%), and more held layers by 0.02 eV (1.2%), where the percentages are of those energies' mean size.", "method": "Plane-wave PAW DFT in our DFT code. rev-vdW-DF2 made the structures and vibrations, from starts that learned potentials proposed, and r²SCAN+rVV10, optB88-vdW and RPBE are single points on those structures. optB88-vdW is close kin to rev-vdW-DF2, so their agreement shows little. RPBE has no dispersion, so it binds large fragments too weakly, to the slab and to each other. A star marks what is adsorbed. Energies are electronic, with no zero-point energy unless they say so. PET-MAD ran with D3 dispersion. The slab is Al72Ru54, with its lowest 72 atoms held, in a cell of 1.61 nm² by 32.5 Å, with a dipole correction. Its k-mesh is 2×2 shifted for structures and 3×3 for energies, which are extrapolated from a Gaussian smearing of 0.2 eV. Each energy had a search for lower electronic states. rev-vdW-DF2's also tested for a magnet, and the other methods have spin only where it found one. In a bond or a structure the slab's atoms are marked (s) and the layer's (l), and z is from the slab's highest atom under the layer alone. Atoms count as bonded within 1.22 times the sum of their covalent radii plus 0.1 Å, and hollows of different stacking aren't told apart. Wavenumbers are with the slab held still, so by the reduced mass the stretch of a bond to one of its atoms is too low, by up to about half where that atom is much the lighter. The layer is held still too, so the stretch of a heavy atom's bond to one of its light atoms can be several times too low. The layer's copies are spectators, and whatever the equation names is added to them. Every structure has that same count, which stay whole on the slab but are arranged anew, and its energy is taken against the layer alone, as its own search arranged it, which needn't be the lowest way. What is added can squeeze the spectators into the rest of a small cell, which can cost more than on a wide face at this coverage. Only a metal atom that is added, bare or in a complex, may bond to spectators, and not if one of its ligands is their like. Any other bond to one counts as another species, and so as another step. Whether such a layer would form, or last at a process's temperature, isn't tested here.", "the_layer_alone_in_rev-vdW-DF2": {"copies_by_their_bonds": {"N to 1 Al (×2)": 3}}, "known_errors": ["Against 9 binding energies of H, O and small molecules on Ru, Rh and Ir, derived from measurements, the mean absolute error was 0.33 eV (29% of the mean size) in rev-vdW-DF2, 0.49 (43%) in r²SCAN+rVV10, 0.33 (29%) in optB88-vdW and 0.29 (25%) in RPBE. In rev-vdW-DF2, all of them were too strong. RPBE's error is mostly that of NH₃ and two alkanes, which it binds too weakly or not at all. In rev-vdW-DF2, 7 differences between them of over 0.2 eV (0.61 on average) were 25% off, and 100% had the right sign. So rev-vdW-DF2 missed our pass mark (0.2 eV and 25%, with differences under 50% off and 85% right in sign). Trends between faces are barely tested. No measured case had a halogen, a precursor or a large ligand, or was on Mo or a compound.", "In all 26 whole reactions that were checked against tabulated enthalpies (of metal halides, carbonyls and RuO₄), all four methods put the way from the gaseous precursor to the film too far uphill, by a mean 1.6 to 1.9 eV a molecule (47% to 57% of the mean size). Their spread doesn't show this error, and how it's shared among the steps is unknown.", "That check is of clean faces. Among spectators only two values were checked, water's binding among O on Ru and CO's barrier to burning among O on Rh (with 0.44 of a layer, against the measured 0.5), and the mean absolute error was 0.18 eV (20% of the mean size) in rev-vdW-DF2, 0.33 (37%) in r²SCAN+rVV10, 0.18 (21%) in optB88-vdW and 0.27 (30%) in RPBE. These are too few for a pass.", "A lower arrangement may exist. A fragment that is no step's reactant has seldom had such a start.", "Of 161 random states and tops on covered faces, a search twice as long from another seed found one lower by over 0.1 eV for 29 (18%), by 1.12 eV at most, and only a higher one for 25. It found one for 1 of the 2 that had none.", "In 14 random cases with no spin in the narrower cells, VASP's r²SCAN+rVV10 gave the saddles' heights over their two ends within 0.008 eV of this program's on average (1.0% of their mean size), and 0.04 eV at worst."], "search": "The learned potential PET-MAD relaxed 56 starts, and then 32 changes to the lowest. The starts brought the free molecule down onto the layer or into a hole in it, or took its poses from the clean face, so a lower form may lie behind a barrier. One more had DFT's state on the clean face, held while the spectators settled. Another learned potential relaxed the lowest again. DFT relaxed 5 of the proposed structures.", "reaction": "Al(CH3CH(CH2)CH3)3(g) → Al(CH3CH(CH2)CH3)3*", "its_energy_eV": {"covered": {"rev-vdW-DF2": -1.35, "r²SCAN+rVV10": -1.57, "optB88-vdW": -1.63, "RPBE": 2.1, "range": "3.73 eV, 224% of their mean size (0.28 eV without RPBE)", "signs": "differ, but only by RPBE's"}, "clean": {"rev-vdW-DF2": -1.69, "r²SCAN+rVV10": -1.83, "optB88-vdW": -1.78, "RPBE": 0.21}}, "rise_from_the_clean_face_eV": {"rev-vdW-DF2": 0.33, "r²SCAN+rVV10": 0.26, "optB88-vdW": 0.14, "RPBE": 1.89, "range": "1.75 eV, 267% of their mean size (0.19 eV without RPBE)", "signs": "agree"}, "in_rev-vdW-DF2": {"bonded": "Al to 4 Al and 1 Ru; C to 1 Al (×2); H to 1 Al", "bonded_on_the_clean_face": "Al to 4 Al and 1 Ru; C to 1 Al (×2); H to 1 Al", "bonds_to_the_slab_Å": {"Al1–Al(s)": [2.65, 2.67, 3.02, 3.04], "Al1–Ru(s)": [2.67], "C2–Al(s)": [2.2], "C15–Al(s)": [2.42], "H17–Al(s)": [2.01]}, "own_bonds_Å": {"Al1–C2": 2.28, "C2–C5": 1.55, "C5–C7": 1.53, "C5–C11": 1.53, "Al1–C15": 2.12, "C15–C18": 1.54, "C18–C20": 1.53, "C18–C24": 1.53, "Al1–C28": 2.02, "C28–C31": 1.54, "C31–C33": 1.53, "C31–C37": 1.53}, "bader_charge_e": -0.5, "bader_charges_e": {"Al1": 2.03, "C2": -0.8, "C5": 0.08, "C7": 0.01, "C11": 0.02, "C15": -0.73, "C18": 0.08, "C20": 0.01, "C24": 0.02, "C28": -0.62, "C31": 0.08, "C33": 0.01, "C37": 0.02}, "work_function_eV": {"the_layer_alone": 2.26, "with_it": 2.54}, "wavenumbers_cm-1": "61 70 79 87 96 99 103 115 121 125 136 145 153 182 199 213 225 238 241 248 253 274 285 292 326 336 362 370 378 399 408 418 433 511 532 540 556 612 630 794 808 813 887 890 900 920 920 931 932 939 947 991 1000 1015 1051 1053 1072 1143 1143 1146 1158 1160 1174 1182 1204 1223 1277 1289 1291 1294 1304 1309 1330 1339 1340 1350 1359 1367 1377 1381 1388 1423 1425 1429 1430 1434 1437 1439 1445 1447 1448 1452 1462 2741 2778 2827 2893 2901 2903 2910 2911 2916 2918 2924 2926 2934 2949 2958 2967 2968 2969 2976 2981 2985 2991 3008 3011 3014 3026 3032", "to_the_nearest_spectators_Å": ["H30–H(l) 2.14", "H35–H(l) 2.28", "H3–N(l) 2.31"], "structure_Å": "Al1 0.00 0.00 1.64; C2 0.22 2.18 2.27; H3 -0.62 2.89 2.18; H4 -0.14 1.54 3.10; C5 1.42 2.97 2.87; H6 1.64 3.81 2.18; C7 2.70 2.16 3.05; H8 2.59 1.39 3.83; H9 3.53 2.82 3.34; H10 2.98 1.65 2.11; C11 1.03 3.59 4.22; H12 0.09 4.16 4.14; H13 1.82 4.26 4.60; H14 0.87 2.80 4.98; C15 -1.96 -0.39 2.34; H16 -1.72 -1.36 2.80; H17 -2.81 -0.73 1.69; C18 -2.63 0.56 3.36; H19 -2.60 1.58 2.94; C20 -4.10 0.18 3.56; H21 -4.65 0.18 2.60; H22 -4.62 0.87 4.25; H23 -4.17 -0.84 3.98; C24 -1.95 0.59 4.73; H25 -0.86 0.74 4.68; H26 -2.13 -0.35 5.27; H27 -2.37 1.41 5.35; C28 1.17 -0.84 3.07; H29 1.15 -0.21 3.97; H30 2.21 -0.75 2.69; C31 0.96 -2.31 3.50; H32 0.57 -2.88 2.63; C33 2.28 -2.97 3.91; H34 2.13 -4.00 4.26; H35 3.00 -2.98 3.08; H36 2.73 -2.41 4.75; C37 -0.04 -2.46 4.65; H38 -0.11 -3.51 4.97; H39 -1.05 -2.12 4.40; H40 0.30 -1.87 5.52; Ru(s) 0.20 -0.14 -1.01; Al(s) 0.24 -2.40 -0.17; Al(s) 0.24 2.12 0.07; Al(s) 2.44 -0.15 -0.17; Al(s) -2.05 -0.12 -0.07; H(l) 4.20 -0.35 2.01; H(l) 3.73 -4.92 2.15; N(l) -2.05 4.68 1.90"}, "run_times": ["a search for a fragment's layers with the learned potential PET-MAD (246 atoms): 6,100 s on 16 vCPUs (AMD EPYC).", "anneals by molecular dynamics, and relaxations with a learned potential, and not DFT (171 atoms): 100 s on one shared H100.", "relaxations with a learned potential, and not DFT, 2 runs (171 to 211 atoms): 1 to 2 s each on one shared H100.", "rev-vdW-DF2 relaxation of a slab in our DFT code, 9 runs (171 to 211 atoms): 250 to 649 s each on 16 vCPUs (AMD EPYC, Intel Xeon).", "rev-vdW-DF2 single point on a slab in our DFT code, with a search for lower electronic states, 2 runs (171 atoms): 61 to 343 s each on 16 vCPUs (AMD EPYC).", "a search for a fragment's poses with the learned potential PET-MAD (166 atoms): 1,411 s on 16 vCPUs (AMD EPYC).", "a search for a fragment's poses among spectators with the learned potential PET-MAD (211 atoms): 2,413 s on 16 vCPUs (Intel Xeon).", "a search for spectators' places around a held fragment with the learned potential PET-MAD (211 atoms): 462 s on 16 vCPUs (AMD EPYC).", "a run of our DFT code that needed more memory (171 atoms): 846 s on 16 vCPUs (Intel Xeon).", "rev-vdW-DF2 single point on a slab in our DFT code, with a search for lower electronic states, 2 runs (171 to 211 atoms): 242 to 244 s each on 32 vCPUs (AMD EPYC).", "r²SCAN+rVV10 single point on a slab in our DFT code, with a search for lower electronic states (171 atoms): 296 s on 16 vCPUs (AMD EPYC).", "optB88-vdW single point on a slab in our DFT code, with a search for lower electronic states (171 atoms): 94 s on 16 vCPUs (AMD EPYC).", "RPBE single point on a slab in our DFT code, with a search for lower electronic states (171 atoms): 140 s on 16 vCPUs (AMD EPYC).", "rev-vdW-DF2 force constants of an adsorbate by finite differences in our DFT code, 7 runs (211 atoms): 1,181 to 3,426 s each on 16 vCPUs (AMD EPYC, Intel Xeon).", "r²SCAN+rVV10 single point on a slab in our DFT code, with a search for lower electronic states (211 atoms): 272 s on 32 vCPUs (AMD EPYC).", "optB88-vdW single point on a slab in our DFT code, with a search for lower electronic states (211 atoms): 127 s on 32 vCPUs (AMD EPYC).", "RPBE single point on a slab in our DFT code, with a search for lower electronic states (211 atoms): 61 s on 32 vCPUs (AMD EPYC)."]}